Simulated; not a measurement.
{"layers_of": "NiCp", "formula": "NiC5H5", "series": "Only the coverage changes.", "abbreviations": {"Cp": "cyclopentadienyl, C5H5"}, "face": "δ-Ni₂Si(100)", "about": "Part of a network of reactions for the thermal atomic layer deposition of Ni2Si on itself. The slab was cut from the crystal at rev-vdW-DF2's lattice (a = 5.016, b = 3.715, c = 7.040 Å), and is 6.9 Å thick, with its lowest 44% of atoms held and Ni outermost. In rev-vdW-DF2 it had the lowest surface energy, by only 1 to 3%, of 57 endings of 9 low-index faces that aren't polar, each in its smallest cell, at chemical potentials midway between those of the film's equilibria with its two neighbouring solids. In rev-vdW-DF2's tests of this slab with Cl, CO and an adatom, a finer k-mesh than the energies' moved an energy of adsorption by up to 0.007 eV (0.5%), a wider cell (where the site was the same) by 0.009 eV (0.7%), and more held layers by 0.07 eV (5.0%), where the percentages are of those energies' mean size. The film is taken to be this form of the crystal, though it may grow in another, or be amorphous.", "method": "Plane-wave PAW DFT in our DFT code. rev-vdW-DF2 made the structures and vibrations, from starts that learned potentials proposed, and r²SCAN+rVV10, optB88-vdW and RPBE are single points on those structures. optB88-vdW is close kin to rev-vdW-DF2, so their agreement shows little. RPBE has no dispersion, so it binds large fragments too weakly, to the slab and to each other. A star marks what is adsorbed. Energies are electronic, with no zero-point energy unless they say so. PET-MAD ran with D3 dispersion. The slab is Ni72Si36, with its lowest 48 atoms held, in a cell of 1.57 nm² by 27.5 Å, with a dipole correction. Its k-mesh is 2×2 shifted for structures and 2×2 shifted for energies, which are extrapolated from a Gaussian smearing of 0.2 eV. Each energy had a search for lower electronic states. rev-vdW-DF2's also tested for a magnet, and the other methods have spin only where it found one. Each layer is the lowest that was found with every copy whole and touching the slab, and with no atom of the slab over about 1.8 Å from its site. It has to repeat with the cell, so an order that doesn't fit is missed. Copies may not come within bonding distance, of about 1.25 single bonds, except by metal, Si or B atoms, or as bare P. Nothing here tests a layer against breaking up, or against a compound of the film. The cell holds only a few copies, and some counts can't pack evenly in it. So where the binding jumps, and by how much, depends on the cell as well as on the ligand. ", "known_errors": ["Against 9 binding energies of H, O and small molecules on Ru, Rh and Ir, derived from measurements, the mean absolute error was 0.33 eV (29% of the mean size) in rev-vdW-DF2, 0.49 (43%) in r²SCAN+rVV10, 0.33 (29%) in optB88-vdW and 0.29 (25%) in RPBE. In rev-vdW-DF2, all of them were too strong. RPBE's error is mostly that of NH₃ and two alkanes, which it binds too weakly or not at all. In rev-vdW-DF2, 7 differences between them of over 0.2 eV (0.61 on average) were 25% off, and 100% had the right sign. So rev-vdW-DF2 missed our pass mark (0.2 eV and 25%, with differences under 50% off and 85% right in sign). Trends between faces are barely tested. No measured case had a halogen, a precursor or a large ligand, or was on Mo or a compound.", "Against the 7 densest layers seen in vacuum on Ru and Rh, the mean absolute error was 0.10 of a layer (17% of the mean size) in rev-vdW-DF2, 0.14 (23%) in r²SCAN+rVV10, 0.10 (17%) in optB88-vdW and 0.08 (14%) in RPBE. Ours end where one more molecule binds by under 30 kT, partly at assumed temperatures, and Cl's and Br's were 56% and 31% too dense in rev-vdW-DF2, though slow sticking may limit the measured ones. Against 2 measured falls of binding with coverage on Ru, the mean absolute error was 0.18 eV (41% of the mean size) in rev-vdW-DF2, 0.15 (34%) in r²SCAN+rVV10, 0.18 (40%) in optB88-vdW and 0.07 (16%) in RPBE. So rev-vdW-DF2 met our pass mark (20% in the layers, and 0.2 eV and 50% in the falls). No measured case was of a large ligand, or on Mo or a compound.", "For 42 random fragments and faces, a search twice as long from another seed differed by 0.010 eV a copy on average over 216 counts (4% of their mean change with coverage), and 0.24 at worst, where no atom of the slab had moved by over 0.8 Å. Where one had, it was 0.037 eV a copy on average over 69 counts (11% of their mean change with coverage), and 0.23 at worst.", "In 54 random cases with no spin in the narrower cells, VASP's r²SCAN+rVV10 gave the changes in a copy's mean energy with coverage within 0.011 eV of this program's on average (2.4% of their mean size), and 0.05 eV at worst."], "search": "At each count the learned potential PET-MAD began 64 to 96 relaxations, of ordered and random arrangements and of changes to the lowest. Another learned potential also ranked the lowest, with short anneals. DFT relaxed up to 5 of each count, and a lower one may exist.", "reaction": "Ni(solid) + 5 CH4(g) → Ni(Cp)* + 7.5 H2(g)", "how_to_read": "A further copy's energy is the mean for those added since the row before. Structures have z from the clean slab's highest atom, and leave out H. Distances between copies leave out H.", "clean_face_in_rev-vdW-DF2": {"sides_Å": [[13.18, 0.0], [-5.66, 11.9]], "repeats_of_its_smallest_cell": 6, "work_function_eV": 4.96, "highest_atoms_Å": "Ni 6.89 2.22 -2.36; Ni 10.03 0.23 -2.37; Ni 3.75 4.20 -2.37; Ni 7.51 10.16 -2.36; Ni -2.53 8.17 -2.36; Ni 0.61 6.19 -2.36; Ni 0.63 9.69 -1.86; Ni 3.77 7.70 -1.86; Ni -2.51 11.67 -1.86; Ni 6.91 5.72 -1.86; Ni 10.05 3.74 -1.86; Ni 0.01 1.75 -1.86; Ni 1.92 11.74 -1.32; Ni 5.06 9.75 -1.32; Ni 4.44 1.82 -1.32; Ni 8.20 7.77 -1.32; Ni -1.84 5.79 -1.32; Ni 1.30 3.80 -1.32; Si 8.77 1.71 -0.60; Si 6.25 11.63 -0.61; Si 5.63 3.70 -0.60; Si -3.79 9.65 -0.61; Si -0.65 7.67 -0.60; Si 2.49 5.68 -0.61; Si -0.30 11.70 -0.65; Si 2.84 9.71 -0.65; Si 2.22 1.78 -0.65; Si 5.98 7.73 -0.65; Si 9.12 5.75 -0.65; Si -0.92 3.76 -0.65; Ni -1.53 9.75 -0.70; Ni 1.61 7.76 -0.70; Ni -4.68 11.73 -0.70; Ni 4.75 5.78 -0.70; Ni 7.89 3.80 -0.70; Ni 11.03 1.81 -0.70; Ni 6.54 1.66 0.00; Ni 4.02 11.58 0.00; Ni 3.40 3.64 0.00; Ni 7.16 9.59 0.00; Ni -2.88 7.61 0.00; Ni 0.26 5.63 0.00"}, "layers": [{"copies": 1, "per_nm²": 0.6, "each_further_copy_eV": {"rev-vdW-DF2": 4.17, "r²SCAN+rVV10": 4.81, "optB88-vdW": 4.22, "RPBE": 5.73, "range": "1.56 eV, 33% of their mean size (0.64 eV without RPBE)", "signs": "agree"}, "in_rev-vdW-DF2": {"copies_by_their_bonds": {"C to 1 Ni (×3); Ni to 4 Ni and 2 Si": 1}, "bonds_to_the_slab_Å": {"C–Ni": "2.06 to 2.18", "Ni–Ni": "2.43 to 2.68", "Ni–Si": "2.28 to 2.30"}, "mean_bader_charge_e": -0.29, "work_function_eV": 4.58, "largest_move_of_a_slab_atom_Å": 0.27, "structure_Å": "Ni 7.19 6.15 0.42; C 8.27 6.46 2.21; C 9.57 7.13 2.08; C 9.34 8.52 1.93; C 7.89 8.76 1.89; C 7.26 7.45 2.13"}}, {"copies": 2, "per_nm²": 1.3, "each_further_copy_eV": {"rev-vdW-DF2": 4.18, "r²SCAN+rVV10": 4.79, "optB88-vdW": 4.24, "RPBE": 5.78, "range": "1.60 eV, 34% of their mean size (0.61 eV without RPBE)", "signs": "agree"}, "mean_of_all_copies_eV": {"rev-vdW-DF2": 4.18, "r²SCAN+rVV10": 4.8, "optB88-vdW": 4.23, "RPBE": 5.75}, "in_rev-vdW-DF2": {"copies_by_their_bonds": {"C to 1 Ni (×3); Ni to 4 Ni and 2 Si": 2}, "bonds_to_the_slab_Å": {"C–Ni": "2.06 to 2.19", "Ni–Ni": "2.44 to 2.67", "Ni–Si": "2.29"}, "to_the_nearest_other_copy_Å": "4.39", "mean_bader_charge_e": -0.33, "work_function_eV": 4.32, "largest_move_of_a_slab_atom_Å": 0.3, "structure_Å": "Ni 7.20 6.18 0.42; C 6.98 7.29 2.20; C 8.31 6.81 2.15; C 9.23 7.93 1.93; C 8.39 9.14 1.95; C 7.03 8.76 2.07; Ni 0.92 10.15 0.42; C 2.01 10.43 2.20; C 1.00 11.42 2.15; C 1.63 12.74 1.92; C 3.08 12.49 1.95; C 3.32 11.10 2.07"}}, {"copies": 3, "per_nm²": 1.9, "each_further_copy_eV": {"rev-vdW-DF2": 5.07, "r²SCAN+rVV10": 5.52, "optB88-vdW": 5.12, "RPBE": 6.54, "range": "1.47 eV, 26% of their mean size (0.45 eV without RPBE)", "signs": "agree"}, "mean_of_all_copies_eV": {"rev-vdW-DF2": 4.47, "r²SCAN+rVV10": 5.04, "optB88-vdW": 4.53, "RPBE": 6.02}, "in_rev-vdW-DF2": {"copies_by_their_bonds": {"Ni to 3 Ni and 2 Si": 1, "C to 1 Ni (×3); Ni to 4 Ni and 2 Si": 1, "C to 1 Ni; Ni to 4 Ni and 1 Si": 1}, "bonds_to_the_slab_Å": {"C–Ni": "2.06 to 2.27", "Ni–Ni": "2.49 to 2.75", "Ni–Si": "2.25 to 2.40"}, "to_the_nearest_other_copy_Å": "2.55 to 3.66", "contacts_of_bonding_length_between_copies": {"Ni–Ni": 1}, "mean_bader_charge_e": -0.2, "work_function_eV": 3.99, "largest_move_of_a_slab_atom_Å": 0.49, "structure_Å": "Ni 4.14 8.22 0.64; C 3.17 7.25 2.31; C 3.21 8.66 2.52; C 4.59 9.06 2.56; C 5.39 7.90 2.37; C 4.52 6.77 2.22; Ni -2.80 4.28 0.48; C -1.64 4.62 2.27; C -0.35 5.29 2.11; C -0.60 6.67 1.94; C -2.05 6.91 1.94; C -2.66 5.60 2.20; Ni 9.01 2.22 1.10; C 9.67 1.25 2.86; C 8.69 0.44 2.19; C 7.45 1.21 2.14; C 7.71 2.47 2.79; C 9.06 2.48 3.23"}}, {"copies": 4, "per_nm²": 2.5, "each_further_copy_eV": {"rev-vdW-DF2": 4.75, "r²SCAN+rVV10": 5.5, "optB88-vdW": 4.73, "RPBE": 6.36, "range": "1.63 eV, 31% of their mean size (0.77 eV without RPBE)", "signs": "agree"}, "mean_of_all_copies_eV": {"rev-vdW-DF2": 4.54, "r²SCAN+rVV10": 5.15, "optB88-vdW": 4.58, "RPBE": 6.1}, "in_rev-vdW-DF2": {"copies_by_their_bonds": {"C to 1 Ni (×3); Ni to 2 Ni and 2 Si": 1, "C to 1 Ni (×3); Ni to 3 Ni and 2 Si": 1, "Ni to 4 Ni and 2 Si": 1, "Ni to 4 Ni and 1 Si": 1}, "bonds_to_the_slab_Å": {"C–Ni": "2.07 to 2.15", "Ni–Ni": "2.48 to 2.77", "Ni–Si": "2.23 to 2.40"}, "to_the_nearest_other_copy_Å": "3.55 to 3.59", "mean_bader_charge_e": -0.25, "work_function_eV": 4.0, "largest_move_of_a_slab_atom_Å": 0.47, "structure_Å": "Ni 3.57 0.46 0.49; C 3.35 2.95 2.13; C 3.41 1.48 2.29; C 4.78 1.10 2.20; C 5.61 2.28 1.93; C 4.68 3.42 1.94; Ni 4.18 8.33 0.48; C 5.20 8.61 2.27; C 4.25 9.66 2.19; C 4.93 10.93 1.93; C 6.37 10.61 1.94; C 6.54 9.22 2.12; Ni 10.33 4.14 0.61; C 11.39 4.31 2.42; C 10.21 5.12 2.47; C 9.08 4.24 2.38; C 9.57 2.91 2.30; C 10.99 2.94 2.31; Ni -0.43 8.04 1.12; C -1.26 8.18 3.09; C -0.08 7.38 3.13; C 1.01 8.18 2.65; C 0.50 9.48 2.33; C -0.91 9.47 2.59"}}, {"copies": 5, "per_nm²": 3.2, "each_further_copy_eV": {"rev-vdW-DF2": 5.32, "r²SCAN+rVV10": 5.74, "optB88-vdW": 5.42, "RPBE": 7.51, "range": "2.19 eV, 37% of their mean size (0.42 eV without RPBE)", "signs": "agree"}, "mean_of_all_copies_eV": {"rev-vdW-DF2": 4.7, "r²SCAN+rVV10": 5.27, "optB88-vdW": 4.75, "RPBE": 6.38}, "in_rev-vdW-DF2": {"copies_by_their_bonds": {"C to 1 Ni (×3); Ni to 4 Ni and 2 Si": 2, "C to 1 Ni; Ni to 3 Ni and 1 Si": 2, "Ni to 4 Ni and 2 Si": 1}, "bonds_to_the_slab_Å": {"C–Ni": "2.06 to 2.18", "Ni–Ni": "2.47 to 2.75", "Ni–Si": "2.24 to 2.39"}, "to_the_nearest_other_copy_Å": "2.55 to 3.37", "contacts_of_bonding_length_between_copies": {"Ni–Ni": 2}, "mean_bader_charge_e": -0.27, "work_function_eV": 3.88, "largest_move_of_a_slab_atom_Å": 0.34, "structure_Å": "Ni 7.27 6.18 0.47; C 8.63 6.50 2.23; C 9.84 7.29 2.04; C 9.44 8.64 1.84; C 7.98 8.72 1.86; C 7.51 7.36 2.17; Ni 0.94 10.18 0.66; C -0.05 10.78 2.50; C 1.36 10.86 2.69; C 1.91 9.56 2.51; C 0.84 8.67 2.23; C -0.37 9.41 2.23; Ni 0.26 2.27 0.47; C 2.25 4.00 1.86; C 1.56 5.29 1.84; C 0.17 5.08 2.04; C -0.03 3.64 2.23; C 1.23 2.99 2.17; Ni 12.09 0.26 1.24; C 11.16 -1.13 2.60; C 10.23 -0.12 2.19; C 10.76 1.15 2.66; C 11.97 0.89 3.34; C 12.23 -0.50 3.30; Ni 6.03 4.08 1.23; C 6.49 2.25 2.19; C 5.18 2.64 2.60; C 5.29 3.88 3.29; C 6.65 4.25 3.34; C 7.41 3.27 2.65"}}, {"copies": 6, "per_nm²": 3.8, "each_further_copy_eV": {"rev-vdW-DF2": 6.78, "r²SCAN+rVV10": 7.73, "optB88-vdW": 6.53, "RPBE": 8.3, "range": "1.77 eV, 24% of their mean size (1.20 eV without RPBE)", "signs": "agree"}, "mean_of_all_copies_eV": {"rev-vdW-DF2": 5.05, "r²SCAN+rVV10": 5.68, "optB88-vdW": 5.04, "RPBE": 6.7}, "in_rev-vdW-DF2": {"copies_by_their_bonds": {"C to 1 Ni (×4); Ni to 4 Ni and 2 Si": 1, "C to 1 Ni; Ni to 4 Ni and 1 Si": 1, "C to 1 Ni (×2); Ni to 4 Ni and 2 Si": 1, "Ni to 3 Ni and 2 Si": 1, "C to 1 Ni; Ni to 4 Ni and 2 Si": 1, "C to 1 Ni; Ni to 2 Ni and 1 Si": 1}, "bonds_to_the_slab_Å": {"C–Ni": "2.10 to 2.34", "Ni–Ni": "2.44 to 2.71", "Ni–Si": "2.24 to 2.42"}, "to_the_nearest_other_copy_Å": "2.49 to 3.32", "contacts_of_bonding_length_between_copies": {"Ni–Ni": 2}, "mean_bader_charge_e": -0.28, "work_function_eV": 4.32, "largest_move_of_a_slab_atom_Å": 0.57, "structure_Å": "Ni 3.58 0.30 0.48; C 6.07 2.77 1.91; C 4.84 3.59 1.91; C 3.74 2.72 2.04; C 4.22 1.34 2.10; C 5.69 1.41 2.06; Ni 12.08 0.23 1.21; C 10.58 0.61 2.76; C 11.86 0.64 3.37; C 12.49 -0.61 3.12; C 11.61 -1.44 2.37; C 10.40 -0.66 2.12; Ni 0.14 2.31 0.53; C 0.48 3.33 2.69; C -0.77 3.49 2.01; C -0.94 4.94 1.78; C 0.21 5.59 2.32; C 1.08 4.59 2.85; Ni 7.12 5.97 0.46; C 7.72 4.73 4.02; C 8.40 5.26 2.93; C 7.60 6.35 2.38; C 6.43 6.46 3.24; C 6.50 5.47 4.21; Ni 3.92 8.12 0.45; C 1.71 9.52 2.26; C 2.47 9.69 3.41; C 3.39 8.61 3.52; C 3.20 7.73 2.44; C 2.11 8.28 1.63; Ni -3.00 10.05 1.32; C -3.73 9.06 3.06; C -2.80 8.18 2.39; C -1.53 8.84 2.39; C -1.67 10.10 3.01; C -3.03 10.24 3.43"}}, {"copies": 7, "per_nm²": 4.5, "each_further_copy_eV": {"rev-vdW-DF2": 6.9, "r²SCAN+rVV10": 7.59, "optB88-vdW": 6.7, "RPBE": 9.25, "range": "2.55 eV, 34% of their mean size (0.89 eV without RPBE)", "signs": "agree"}, "mean_of_all_copies_eV": {"rev-vdW-DF2": 5.31, "r²SCAN+rVV10": 5.95, "optB88-vdW": 5.28, "RPBE": 7.07}, "in_rev-vdW-DF2": {"copies_by_their_bonds": {"Ni to 2 Ni and 1 Si": 2, "Ni to 3 Ni and 2 Si": 1, "Ni to 4 Ni and 2 Si": 1, "C to 1 Ni (×2); Ni to 4 Ni and 2 Si": 1, "C to 1 Ni; Ni to 4 Ni and 3 Si": 1, "C to 1 Ni (×3); Ni to 3 Ni and 1 Si": 1}, "bonds_to_the_slab_Å": {"C–Ni": "2.06 to 2.22", "Ni–Ni": "2.38 to 2.75", "Ni–Si": "2.24 to 2.68"}, "to_the_nearest_other_copy_Å": "2.47 to 3.09", "contacts_of_bonding_length_between_copies": {"Ni–Ni": 2}, "mean_bader_charge_e": -0.23, "work_function_eV": 4.33, "largest_move_of_a_slab_atom_Å": 0.59, "structure_Å": "Ni 7.18 5.94 0.53; C 6.69 4.01 3.72; C 6.57 5.25 4.40; C 7.28 6.21 3.70; C 7.84 5.61 2.51; C 7.49 4.20 2.60; Ni -4.50 10.58 1.61; C -3.23 11.02 3.35; C -4.59 11.10 3.75; C -5.21 9.84 3.48; C -4.23 8.99 2.88; C -3.00 9.72 2.81; Ni 4.01 8.03 0.60; C 4.03 8.77 2.60; C 2.82 8.02 2.40; C 3.19 6.68 2.09; C 4.61 6.59 2.10; C 5.12 7.89 2.39; Ni 0.49 2.25 0.55; C 2.90 3.92 3.28; C 3.75 3.38 2.26; C 3.06 2.27 1.69; C 1.72 2.22 2.29; C 1.71 3.22 3.31; Ni 6.37 -1.84 0.44; C 5.99 -1.45 2.48; C 6.97 -0.80 3.28; C 6.97 0.56 3.00; C 6.01 0.84 1.99; C 5.32 -0.44 1.71; Ni -1.34 6.42 1.60; C -0.88 4.86 2.97; C -0.04 6.00 3.17; C -0.87 7.08 3.58; C -2.21 6.61 3.63; C -2.22 5.23 3.28; Ni 12.41 0.13 1.13; C 10.80 2.23 1.80; C 11.72 1.41 2.59; C 11.14 0.12 2.76; C 9.85 0.11 2.12; C 9.63 1.42 1.58"}}, {"copies": 8, "per_nm²": 5.1, "each_further_copy_eV": {"rev-vdW-DF2": 8.01, "r²SCAN+rVV10": 8.87, "optB88-vdW": 7.95, "RPBE": 9.72, "range": "1.77 eV, 20% of their mean size (0.92 eV without RPBE)", "signs": "agree"}, "mean_of_all_copies_eV": {"rev-vdW-DF2": 5.65, "r²SCAN+rVV10": 6.32, "optB88-vdW": 5.61, "RPBE": 7.4}, "in_rev-vdW-DF2": {"copies_by_their_bonds": {"C to 1 Ni; H to 1 Ni; Ni to 3 Ni and 1 Si": 2, "Ni to 3 Ni and 2 Si": 2, "Ni to 2 Ni and 1 Si": 2, "C to 1 Ni; Ni to 4 Ni and 2 Si": 2}, "bonds_to_the_slab_Å": {"C–Ni": "2.10 to 2.21", "H–Ni": "1.73 to 1.74", "Ni–Ni": "2.37 to 2.73", "Ni–Si": "2.27 to 2.42"}, "to_the_nearest_other_copy_Å": "2.03 to 3.07", "contacts_of_bonding_length_between_copies": {"C–Ni": 4, "Ni–Ni": 2}, "mean_bader_charge_e": -0.19, "work_function_eV": 4.56, "largest_move_of_a_slab_atom_Å": 0.5, "structure_Å": "Ni -0.26 7.83 1.27; C 0.79 5.83 4.43; C 1.11 5.72 3.11; C -0.06 6.01 2.27; C -1.13 6.25 3.27; C -0.61 6.18 4.53; Ni 9.16 1.87 1.26; C 8.84 0.21 4.52; C 10.24 -0.13 4.42; C 10.56 -0.24 3.09; C 9.39 0.05 2.26; C 8.32 0.29 3.26; Ni 4.31 8.19 0.62; C 5.26 8.50 2.53; C 3.87 8.77 2.65; C 3.16 7.61 2.28; C 4.11 6.58 1.98; C 5.41 7.14 2.12; Ni 0.57 2.25 0.62; C 1.51 2.56 2.54; C 0.12 2.82 2.65; C -0.58 1.66 2.27; C 0.38 0.64 1.97; C 1.67 1.21 2.13; Ni 8.79 8.75 1.43; C 8.41 9.52 3.30; C 9.41 10.13 4.15; C 9.98 9.13 4.94; C 9.37 7.89 4.61; C 8.39 8.11 3.64; Ni 5.03 2.80 1.44; C 4.66 3.58 3.31; C 5.66 4.18 4.16; C 6.24 3.18 4.93; C 5.64 1.94 4.60; C 4.65 2.16 3.63; Ni 6.53 -1.81 0.51; C 5.60 -2.98 2.97; C 6.34 -1.80 2.63; C 5.46 -0.87 2.01; C 4.17 -1.54 1.80; C 4.27 -2.82 2.46; Ni 10.29 4.14 0.51; C 9.37 2.97 2.96; C 10.10 4.15 2.62; C 9.22 5.08 2.01; C 7.94 4.41 1.80; C 8.04 3.12 2.46"}}, {"copies": 9, "per_nm²": 5.7, "each_further_copy_eV": {"rev-vdW-DF2": 7.02, "r²SCAN+rVV10": 7.91, "optB88-vdW": 7.06, "RPBE": 8.81, "range": "1.79 eV, 23% of their mean size (0.89 eV without RPBE)", "signs": "agree"}, "mean_of_all_copies_eV": {"rev-vdW-DF2": 5.8, "r²SCAN+rVV10": 6.5, "optB88-vdW": 5.77, "RPBE": 7.56}, "in_rev-vdW-DF2": {"copies_by_their_bonds": {"C to 1 Ni; H to 1 Ni; Ni to 3 Ni and 1 Si": 2, "Ni to 1 Ni": 2, "C to 1 Ni; H to 1 Ni; Ni to 2 Ni and 1 Si": 1, "Ni to 2 Ni and 1 Si": 1, "C to 1 Ni; Ni to 4 Ni and 2 Si": 1, "C to 1 Ni (×2); Ni to 4 Ni and 2 Si": 1, "C to 1 Ni (×2); C to 2 Ni; Ni to 3 Ni and 3 Si": 1}, "bonds_to_the_slab_Å": {"C–Ni": "2.02 to 2.22", "H–Ni": "1.66 to 1.79", "Ni–Ni": "2.38 to 2.78", "Ni–Si": "2.29 to 2.76"}, "to_the_nearest_other_copy_Å": "1.99 to 2.12", "contacts_of_bonding_length_between_copies": {"C–Ni": 14, "Ni–Ni": 6}, "mean_bader_charge_e": -0.15, "work_function_eV": 4.3, "largest_move_of_a_slab_atom_Å": 0.62, "structure_Å": "Ni 9.32 1.94 1.36; C 9.61 0.13 4.42; C 10.37 0.20 3.28; C 9.52 0.02 2.10; C 8.16 -0.23 2.65; C 8.25 -0.13 4.06; Ni 2.94 5.80 1.34; C 3.67 4.86 4.14; C 4.17 4.88 2.78; C 3.60 3.73 2.11; C 2.65 3.12 3.02; C 2.76 3.84 4.27; Ni -2.82 9.61 1.49; C -2.28 8.38 4.44; C -1.76 8.46 3.13; C -2.60 7.66 2.25; C -3.69 7.16 3.09; C -3.43 7.60 4.43; Ni 7.36 1.59 2.85; C 5.10 -0.41 5.17; C 5.27 0.83 5.91; C 5.49 1.84 5.01; C 5.51 1.28 3.66; C 5.22 -0.14 3.82; Ni 1.25 3.71 1.53; C -0.03 2.22 3.93; C -0.28 2.93 5.08; C -0.71 4.26 4.72; C -0.75 4.35 3.35; C -0.29 3.09 2.77; Ni 8.19 8.36 2.05; C 6.80 6.83 4.29; C 6.13 7.45 5.31; C 5.39 8.57 4.76; C 5.60 8.60 3.41; C 6.56 7.56 3.04; Ni 10.33 4.03 0.36; C 9.43 3.12 3.26; C 9.30 3.95 2.09; C 7.87 4.30 1.93; C 7.18 3.64 3.04; C 8.16 3.07 3.92; Ni 3.89 8.05 0.47; C 2.80 7.34 2.76; C 2.57 8.53 1.99; C 1.22 8.44 1.43; C 0.68 7.14 1.83; C 1.64 6.51 2.70; Ni 3.26 -0.08 0.42; C 2.28 -0.43 2.28; C 1.37 0.41 1.46; C 0.07 -0.28 1.37; C 0.12 -1.48 2.23; C 1.49 -1.55 2.79"}}], "denser_layers": "With 10 copies PET-MAD's relaxations left no such layer: two copies came within bonding distance (33 starts); a copy rose out of contact with the slab (24 starts); a copy broke up (7 starts). DFT didn't try that count. So the last row is where the search ended, and a real layer may saturate before or after it.", "unevenness": "In rev-vdW-DF2 these counts lie above patches of a thinner and a denser layer: 3 (0.16 eV a cell), 8 (0.49 eV a cell). Either the copies gather into islands, or the cell or the search missed a lower arrangement.", "whether_the_methods_agree_on_further_copies": {"margin_eV": 0.05, "on_each_member's_sign": {"agree": 9, "disagree": 0}, "on_each_pair's_order": {"agree": 32, "disagree": 2, "too_close_to_tell": 2}}, "run_times": ["a search for a fragment's layers with the learned potential PET-MAD (240 atoms): 10,071 s on 16 vCPUs (AMD EPYC).", "anneals by molecular dynamics, and relaxations with a learned potential, and not DFT, 9 runs (119 to 207 atoms): 34 to 121 s each on one shared H100.", "relaxations with a learned potential, and not DFT, 9 runs (119 to 207 atoms): 1 to 4 s each on one shared H100.", "rev-vdW-DF2 relaxation of a slab in our DFT code, 37 runs (108 to 207 atoms): 70 to 3,104 s each on 16 vCPUs (AMD EPYC).", "rev-vdW-DF2 single point on a slab in our DFT code, with a search for lower electronic states, 11 runs (108 to 207 atoms): 66 to 937 s each on 16 vCPUs (AMD EPYC).", "r²SCAN+rVV10 single point on a slab in our DFT code, with a search for lower electronic states, 10 runs (108 to 207 atoms): 314 to 486 s each on 16 vCPUs (AMD EPYC).", "optB88-vdW single point on a slab in our DFT code, with a search for lower electronic states, 10 runs (108 to 207 atoms): 70 to 116 s each on 16 vCPUs (AMD EPYC).", "RPBE single point on a slab in our DFT code, with a search for lower electronic states, 10 runs (108 to 207 atoms): 53 to 97 s each on 16 vCPUs (AMD EPYC)."]}